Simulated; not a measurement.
{"step": "Mo(NH)Cl* → Mo(NH)* + Cl*", "face": "β-Mo₂N(001)", "about": "Part of a network of reactions for the thermal atomic layer deposition of Mo2N on itself. The slab was cut from the crystal at rev-vdW-DF2's lattice (a = 4.244, c = 7.987 Å), and is 10.3 Å thick, with its lowest 67% of atoms held and Mo and N outermost. In rev-vdW-DF2 it had the lowest surface energy of 12 endings with the film's own formula, of 8 low-index faces that aren't polar, each in its smallest cell. In rev-vdW-DF2's tests of this slab with Cl, CO and an adatom, a finer k-mesh than the energies' moved an energy of adsorption by up to 0.03 eV (1.3%), a wider cell (where the site was the same) by 0.01 eV (0.4%), and more held layers by 0.01 eV (0.6%), where the percentages are of those energies' mean size. In rev-vdW-DF2 3.5% of the bulk crystal's phonon modes are imaginary, down to 125i cm⁻¹, so it may distort, though this slab didn't. By that functional's static energies this ending would take up more N wherever the film is stable, so a lone fragment here binds to a face that would probably be partly covered. Vibrations are taken on a rigid slab, so by the reduced mass the stretch of a bond to one of its N, other than H's, can be a quarter or more too low. The film is taken to be this form of the crystal, though it may grow in another, or be amorphous.", "method": "Plane-wave PAW DFT in our DFT code. rev-vdW-DF2 made the structures and vibrations, from starts that learned potentials proposed, and r²SCAN+rVV10, optB88-vdW and RPBE are single points on those structures. optB88-vdW is close kin to rev-vdW-DF2, so their agreement shows little, and RPBE has no dispersion, so it binds large fragments too weakly. A star marks what is adsorbed. Each fragment is alone in its cell on a clean face, where a film that grows is crowded and rough. Energies are electronic, with no zero-point energy unless they say so. The slab is Mo72N36, with its lowest 72 atoms held, in a cell of 1.08 nm² by 25 Å, with a dipole correction. Its k-mesh is 2×2 shifted for structures and 3×3 shifted for energies, which are extrapolated from a Gaussian smearing of 0.2 eV. Each energy had a search for lower electronic states. rev-vdW-DF2's also tested for a magnet, and the other methods have spin only where it found one. Wavenumbers are with the slab held still, so by the reduced mass the stretch of a bond to one of its atoms is too low, by up to about half where that atom is much the lighter. Reactants and products are each at their lowest found, and apart, from runs that aren't among those timed here. Atoms count as bonded within 1.22 times the sum of their covalent radii plus 0.1 Å, and hollows of different stacking aren't told apart.", "search": "The learned potential PET-MAD began 18 scans and 40 guesses with the bonds half made, and refined the lowest, which it also tried at 24 other places. Another learned potential climbed from 32 copies of the lowest tops. DFT tried 4 of the lowest paths, and a lower one may exist. Moves between sites and conformers are taken to be faster than the step. One calculator jumped between all these structures, which is the likely cause of any warning on its trajectory's energy.", "known_errors": ["Against 15 barriers of small molecules on Ru, Rh, Ir and NiAl, derived from measurements (three are those of functionals that match molecular beams, one of them RPBE), the mean absolute error was 0.41 eV (46% of the mean size) in rev-vdW-DF2, 0.50 (55%) in r²SCAN+rVV10, 0.35 (39%) in optB88-vdW and 0.16 (18%) in RPBE. On average rev-vdW-DF2 put the 7 from the gas 0.56 eV (77%) too low, the 5 splittings on the surface 0.29 eV (31%) too low and the 3 recombinations 0.28 eV (22%) too high. In rev-vdW-DF2, 29 differences between them of over 0.2 eV (0.87 on average) were 58% off, and 86% had the right sign. So rev-vdW-DF2 missed our pass mark (0.2 eV and 25%, with differences under 50% off and 85% right in sign). RPBE met it. Trends between faces are barely tested. No measured case had a halogen, a precursor or a large ligand, or was on Mo or a silicide.", "In all 26 whole reactions that were checked against tabulated enthalpies (of metal halides, carbonyls and RuO₄), all four methods put the way from the gaseous precursor to the film too far uphill, by a mean 1.6 to 1.9 eV a molecule (47% to 57% of the mean size). Their spread doesn't show this error, and how it's shared among the steps is unknown.", "A random 162 steps were searched again on PET-MAD alone, about three times as hard and from another seed. In rev-vdW-DF2 its top was over 0.1 eV lower (about 14% of a typical barrier) in 24, and that much higher in 11. Only 10 of the lower ones were converged saddles that lead to the products, and those were at most 0.5 eV lower.", "As a test of the program alone, VASP made r²SCAN+rVV10 single points on the same structures for 1099 steps of smaller fragments without spin. Its barriers differed from our DFT code's by a mean 0.004 eV (0.6% of their mean size), and by at most 0.03."], "outcome": "The top is a saddle that was converged on DFT's forces, with a negative curvature along its mode. DFT relaxations from its two sides gave the structures before and after it. Those could stop at 0.05 eV/Å, so either may be a shelf and no true minimum.", "top_above_the_reactants_eV": {"rev-vdW-DF2": 0.97, "r²SCAN+rVV10": 0.94, "optB88-vdW": 0.98, "RPBE": 1.15, "range": "0.21 eV, 21% of their mean size (0.04 eV without RPBE)"}, "reaction_energy_eV": {"rev-vdW-DF2": 0.87, "r²SCAN+rVV10": 0.95, "optB88-vdW": 0.87, "RPBE": 0.96, "range": "0.09 eV, 10% of their mean size (0.08 eV without RPBE)", "signs": "agree"}, "rates": {"about": "By transition-state theory, at kT/h over the highest in free energy of the top and the two sides, with no tunnelling, diffusion or count of equivalent paths. Where two fragments meet, a constant is per site, and is to be multiplied by both coverages. The adsorbate's atoms vibrate harmonically on a rigid slab, with imaginary modes and those under 50 cm⁻¹ raised to that, which understates the entropy of what is loosely bound.", "°C": [200, 300, 400], "forward": {"rev-vdW-DF2_zero_point_change_to_the_top_eV": -0.01, "rev-vdW-DF2_prefactor_over_the_top_at_300_°C_per_s": "2.6e+12", "log10_rate_constant_per_s": {"rev-vdW-DF2": [2.1, 3.9, 5.2], "r²SCAN+rVV10": [2.5, 4.2, 5.4], "optB88-vdW": [2.1, 3.9, 5.1], "RPBE": [0.2, 2.3, 3.8], "range": [2.3, 1.9, 1.6], "range_without_RPBE": [0.4, 0.3, 0.3]}}, "backward": {"rev-vdW-DF2_zero_point_change_to_the_top_eV": 0.02, "rev-vdW-DF2_prefactor_over_the_top_at_300_°C_per_s": "7.4e+11", "log10_rate_constant_per_s": {"rev-vdW-DF2": [10.6, 10.8, 11.0], "r²SCAN+rVV10": [11.8, 11.8, 11.8], "optB88-vdW": [10.5, 10.7, 10.9], "RPBE": [9.6, 10.0, 10.2], "range": [2.2, 1.8, 1.6], "range_without_RPBE": [1.3, 1.1, 0.9]}}}, "in_rev-vdW-DF2": {"apart": {"Mo(NH)Cl*": "Mo to 4 Mo; Cl to 1 Mo; N to 1 Mo", "Mo(NH)*": "Mo to 4 Mo; N to 1 Mo", "Cl*": "Cl to 2 Mo"}, "along_the_path": {"before": {"eV_against_the_top_on_the_structures_mesh": -0.22, "parting_Mo1–Cl2_Å": 2.42, "bonded": "Mo to 4 Mo; Cl to 1 Mo; N to 2 Mo"}, "top": {"eV_against_the_top_on_the_structures_mesh": 0.0, "parting_Mo1–Cl2_Å": 3.03, "bonded": "Mo to 4 Mo and 1 N; Cl to 2 Mo; N to 2 Mo"}, "after": {"eV_against_the_top_on_the_structures_mesh": -0.07, "parting_Mo1–Cl2_Å": 3.8, "bonded": "Mo to 5 Mo and 1 N; Cl to 3 Mo; N to 2 Mo"}}, "at_the_top": {"bonds_to_the_slab_Å": {"Mo1–Mo(s)": [2.37, 2.46, 2.9, 3.02], "Mo1–N(s)": [2.59], "Cl2–Mo(s)": [2.52, 2.72], "N3–Mo(s)": [2.15, 2.25]}, "own_bonds_Å": {"Mo1–N3": 1.95, "N3–H4": 1.03}, "bader_charge_e": -0.85, "bader_charges_e": {"Mo1": 0.67, "Cl2": -0.63, "N3": -1.25, "H4": 0.37}, "work_function_eV": {"clean": 4.15, "with_it": 3.99}, "d_band_centre_of_the_bonded_atoms_when_clean_eV": -0.29, "largest_move_of_a_slab_atom_Å": 0.27, "wavenumbers_cm-1": "43i 101 125 165 177 231 250 421 619 627 706 3340", "structure_Å": "Mo1 0.00 0.00 1.27; Cl2 2.09 -2.11 1.87; N3 0.00 1.93 1.54; H4 0.03 2.56 2.35; Mo(s) -1.57 -0.70 -0.36; Mo(s) 1.40 2.25 -0.18; N(s) -0.03 -2.17 -0.15; Mo(s) -1.29 2.17 -0.16; Mo(s) 1.81 -0.74 -0.23; Mo(s) 1.56 -3.61 -0.33"}}, "doubts": ["Some of these results are doubtful; see the notes after them."], "notes_on_the_results": {"doubts": ["Mo(NH)* had the program's warning on its electronic state: density in vacuum."]}, "run_times": ["a search for a fragment's poses with the learned potential PET-MAD (112 atoms): 535 s on 16 vCPUs (Intel Xeon).", "a search for a step's saddles with the learned potential PET-MAD (112 atoms): 1,178 s on 16 vCPUs (Intel Xeon).", "rev-vdW-DF2 search for a saddle and its ends in our DFT code, with the learned potential PET-MAD choosing the steps, 2 runs (112 atoms): 659 to 6,142 s each on 16 vCPUs (AMD EPYC, Intel Xeon).", "rev-vdW-DF2 relaxation of a slab in our DFT code (108 atoms): 56 s on 16 vCPUs (AMD EPYC).", "rev-vdW-DF2 single point on a slab in our DFT code, with a search for lower electronic states, 3 runs (108 to 112 atoms): 35 to 507 s each on 16 vCPUs (AMD EPYC, Intel Xeon).", "r²SCAN+rVV10 single point on a slab in our DFT code, with a search for lower electronic states, 2 runs (108 to 112 atoms): 332 to 574 s each on 16 vCPUs (Intel Xeon).", "optB88-vdW single point on a slab in our DFT code, with a search for lower electronic states, 2 runs (108 to 112 atoms): 143 to 247 s each on 16 vCPUs (Intel Xeon).", "RPBE single point on a slab in our DFT code, with a search for lower electronic states, 2 runs (108 to 112 atoms): 50 to 180 s each on 16 vCPUs (AMD EPYC, Intel Xeon).", "searches for saddles and their ends with a learned potential, and not DFT (112 atoms): 40 s on one shared H100.", "rev-vdW-DF2 force constants of an adsorbate by finite differences in our DFT code (112 atoms): 896 s on 16 vCPUs (Intel Xeon)."]}